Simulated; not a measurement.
{"formula": "MgAg6Al2", "space_group": "C2/c", "property": "relaxed structure and formation energy", "method": {"name": "r²SCAN", "program": "dft", "known_error": "On alloys and other crystals with few anions or none in our tests, it missed measured formation enthalpies by 0.05 eV per atom and volumes by 1.5% on average. Its competing phases and elements may have used any of our builds. Put on one zero, their energies agreed within 0.13 meV per atom in nine of ten, but about one magnetic run in fifty ended in another state."}, "notes": ["A learned potential took the relaxation's first steps, and DFT finished it. No distortion of lower symmetry was looked for, except any that an order of spins or orbitals brings, so the crystal may be unstable against one.", "The hull is built from a list of measured and predicted phases of these elements, in the same method. Most of those were relaxed by a learned potential and then loosely by DFT, which in a few left the potential's cell as it was.", "In our tests the cohesive energies of 22 transition metals missed by 0.4 eV per atom on average, and a compound carries its elements' errors in proportion.", "The states at the Fermi level are averaged over about 0.1 eV.", "A label such as Ag1 counts that element's sites, in the structure's order.", "The formation energy is relative to hcp Mg, fcc Ag and fcc Al."], "values": {"formation_energy_eV_per_atom": -0.057, "energy_above_hull_meV_per_atom": 48, "cohesive_energy_eV_per_atom": 2.96, "band_gap_eV": 0.0, "states_at_fermi_level_per_eV_per_atom": 0.24, "unenhanced_sommerfeld_coefficient_mJ_per_K2_per_mol_of_atoms": 0.56, "density_g_per_cm3": 7.92, "volume_Å3_per_atom": 16.91, "magnetic_order": "none", "dimensions_of_bonding": 3, "is_polar": false, "nearest_neighbours_Å": {"Ag–Al": 2.69, "Mg–Ag": 2.8}, "neighbours": {"Mg": "10 Ag at 2.80 to 2.97 Å", "Ag1": "4 Al at 2.69 to 2.98 Å, 5 Ag at 2.76 to 2.88 Å and 1 Mg at 2.84 Å", "Ag2": "2 Al at 2.73 and 2.87 Å, 6 Ag at 2.79 to 3.27 Å and 3 Mg (1 at 2.80, 1 at 2.83 and 1 at 2.96 Å)", "Ag3": "4 Al (1 at 2.72, 2 at 2.77 and 1 at 2.93 Å), 6 Ag (5 at 2.83 to 2.88 and 1 at 3.27 Å) and 1 Mg at 2.97 Å", "Al": "10 Ag at 2.69 to 2.98 Å"}, "shortest_distances_of_other_pairs_Å": {"Mg–Mg": 3.36, "Mg–Al": 3.38, "Al–Al": 3.43}, "lowest_mixture_of_other_formulas": [{"formula": "Ag4Al", "space_group": "P2_13", "share_of_atoms": 0.556, "formation_energy_eV_per_atom": -0.062, "structure_is_by_analogy": true}, {"formula": "MgAg2Al", "space_group": "Fm-3m", "share_of_atoms": 0.444, "formation_energy_eV_per_atom": -0.158, "structure_is_from": "the Materials Project"}], "energy_above_that_mixture_meV_per_atom": 48}, "structure": {"cell": {"a": 13.112, "b": 9.538, "c": 4.903, "beta": 96.97}, "sites": [["Mg", "4e", 0, 0.1203, 0.25], ["Ag", "8f", 0.0552, 0.3764, 0.5227], ["Ag", "8f", 0.1156, 0.1309, 0.8067], ["Ag", "8f", 0.2284, 0.1226, 0.348], ["Al", "8f", 0.1644, 0.3719, 0.0921]], "relaxed_in": "r²SCAN", "before_relaxation": {"source": "a calculated one from the Alexandria database", "space_group": "C2/c", "cell": {"a": 13.282, "b": 9.627, "c": 4.941, "beta": 96.51}, "sites": [["Mg", "4e", 0, 0.1206, 0.25], ["Ag", "8f", 0.0556, 0.3768, 0.5209], ["Ag", "8f", 0.115, 0.1308, 0.806], ["Ag", "8f", 0.2287, 0.123, 0.3448], ["Al", "8f", 0.1639, 0.3731, 0.0913]]}}, "notes_on_the_results": {"notes": ["Another structure of this formula, one from Alexandria in space group P4_2/mnm, lies 17 meV per atom below the crystal. That structure has a formation energy of −0.074 eV per atom and 16.8 Å³ per atom, and is listed with 18 atoms in its primitive cell. On its own mesh of k-points, that structure's gap is zero in r²SCAN.", "No lower state came from starting with parallel spins."]}, "run_times": {"relaxation_and_ground_state": ["The learned potential PET-MAD, first guess at the structure, which DFT may not use (18 atoms): 9 s on 4 vCPUs (Intel Xeon).", "r²SCAN single point (18 atoms, 36 k-points, spin-polarised): 60 s on 4 vCPUs (Intel Xeon).", "r²SCAN single point, 4 runs (18 atoms): from 15 s (120 k-points, light settings) to 30 s (288 k-points) on 16 vCPUs (Intel Xeon), summing to 91 s.", "r²SCAN relaxation, 2 runs (18 atoms, 5 steps): 35 s (144 k-points) and 43 s (288 k-points) on 16 vCPUs (Intel Xeon).", "r²SCAN single point with band energies (18 atoms, 147 k-points, bands at 221 k-points): 44 s on 16 vCPUs (Intel Xeon).", "Together these used 61 vCPU-minutes."]}}